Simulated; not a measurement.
{"formula": "Ti3W2MoB4", "space_group": "Amm2", "property": "optical response and colour of a metal", "method": {"name": "r²SCAN", "program": "dft", "known_error": "In our tests on 21 metals, its reflectance near 633 nm missed the measured one by 4 percentage points in the median, but by 19 to 28 in copper, TiN and AuAl₂, and in an earlier test by 38 in VN."}, "notes": ["The spectrum is that of independent particles, without local fields or spin–orbit coupling. The free electrons' damping isn't calculated, but taken as 0.1 eV. The transitions between bands are smeared by 0.1 eV, and their lifetimes, which would smooth peaks and dips, are left out.", "A reflectance is a flat surface's at normal incidence, and the colour is that of its mirror reflection in daylight. They and ε are means over polarisations. The film is free-standing and has that mean ε, and the sunlight is AM1.5G. The sphere is far smaller than the wavelength, and a value for a range is a mean over photon energy.", "The lowest plasmon is taken as the first energy at which ε₁ rises through zero with an ε₂ under 2, or under 5 if that zero is sharp. The strongest peak of energy loss can lie far higher. Over 8 eV ε₁ often grazes zero, so the plasmon can be many eV wide, and another zero could have counted. Its energy hasn't been tested against measurement."], "values": {"unscreened_plasma_energy_of_free_electrons_eV": 3.92, "least_unscreened_plasma_energy_over_polarisations_eV": 3.07, "polarisation_of_plasmon_and_onset": "along a", "lowest_plasmon_eV": 23.09, "interband_onset_eV": null, "reflectance_percent": {"450 nm": 50, "550 nm": 54, "633 nm": 54, "650 nm": 54}, "permittivity_at_633_nm": {"ε1": 7.8, "ε2": 26}, "interband_ε2": {"0.5 eV": 52, "0.75 eV": 28, "1 eV": 28, "1.25 eV": 31, "1.5 eV": 26, "2 eV": 26, "3 eV": 17, "5 eV": 12}, "colour_CIELAB": {"L*": 78, "a*": -1, "b*": 3, "C*": 3}, "sunlight_absorbed_by_an_opaque_piece_percent": 44, "daylight_through_a_10_nm_film_percent": 18, "width_of_hyperbolic_range_eV": 0.0, "absorption_of_a_small_sphere_in_water_um2_per_um3": {"400 to 700 nm": 11, "700 to 1350 nm": 4.5}, "mean_interband_ε2_from_800_to_2500_nm": 31}, "structure": {"cell": {"a": 3.155, "b": 8.385, "c": 8.539}, "sites": [["Ti", "2a", 0, 0, 0], ["Ti", "4e", 0.5, 0.2496, 0.076], ["W", "4d", 0, 0.1766, 0.3264], ["Mo", "2a", 0, 0, 0.6465], ["B", "2b", 0.5, 0, 0.2163], ["B", "2b", 0.5, 0, 0.4349], ["B", "4e", 0.5, 0.1095, 0.8252]], "relaxed_in": "r²SCAN", "starting_structure": "a calculated one, made by putting other elements into a structure from the Materials Project or the Crystallography Open Database and relaxing it with the learned potential PET-OMat"}, "ground_state": {"method": "r²SCAN", "program": "dft", "energy_above_hull_meV_per_atom": 41, "magnetic_order": "none"}, "notes_on_the_results": {"notes": ["The free electrons' plasma energy is 3.92 eV (5.2 along a, 3.1 along b and 3.1 along c). The plasmon is given for light polarised along a, where the crystal conducts best. That polarisation's ε₁ first rises through zero at 1.14 eV, but with an ε₂ of 23 that is too damped to count as a plasmon. The lowest zero that is sharp, or has little loss, is the plasmon at 23.09 eV.", "For light polarised along a, the ε₂ of the transitions between bands is already over 1 at 0.3 eV, the lowest energy that is looked at, so no onset is given. A clear window, in which it stays under 1 just above the plasmon, is looked for only where the plasmon lies under 5 eV.", "At 633 nm, by axis, ε is 7.8 + 18i along a, 5.8 + 30i along b and 9.8 + 31i along c. Depending on the polarisation, it reflects 47% along a, 57% along b and 57% along c, a contrast of 10 points.", "The absorption of a small sphere of it in water has no strong, clear peak between 0.5 and 5 eV, but rises to 42 μm² per μm³ by 5 eV. The sphere's plasmon needs ε₁ near −3.5 and a small ε₂.", "From 0.34 eV to 1.14 eV, ε₁ is negative for one polarisation and positive for another, and that is the widest of several such stretches. But to count as hyperbolic it has to be larger in size than ε₂ in both, and no such range is 0.05 eV wide. Within that stretch it comes nearest at 0.90 eV, where ε is −14 + 21i along a, 22 + 33i along b and 14 + 30i along c."]}, "run_times": {"this_property": ["r²SCAN single point with independent-particle optics (10 atoms, 528 k-points, 264-point k-mesh for the optics, 114 bands, k·p interpolation between the k-points): 81 s on 4 vCPUs (AMD EPYC)."]}}